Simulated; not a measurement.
{"formula": "CsPbAs", "space_group": "R3m", "property": "refractive index and optical absorption", "method": {"name": "r²SCAN+rVV10 by independent particles, moved to HSE06's gap, without excitons, local fields, phonons or spin–orbit coupling", "program": "dft", "known_error": "In our test on PbTe, whose gap spin–orbit coupling nearly closes, this method falsely made it a solar cell of 28% efficiency."}, "notes": ["The onsets share the error of HSE06's gap. In our tests on 56 compounds of Tl, Pb or Bi, HSE06 without spin–orbit coupling missed the measured gap by 0.5 eV on average, and was usually too wide.", "Coordinates of k are in the reciprocal axes of the conventional cell.", "The remaining notes are on the crystal's structure and ground state.", "The ground state's two gaps alone don't show whether spin–orbit coupling has inverted the bands.", "Without spin–orbit coupling, the gap in r²SCAN+rVV10 of a compound of Pb, Bi or Po can be far wider than the real one, as it is in PbTe and Bi₂Te₃.", "With spin–orbit coupling a gap in r²SCAN+rVV10 is usually too narrow, unless the bands are inverted, so it needn't be nearer the real one than the gap without."], "caution": "Some of these results are doubtful; see the notes after them.", "values": {"refractive_index_at_long_wavelengths": 3.26, "electronic_permittivity": 10.6, "refractive_index_at_589_nm": 3.61, "refractive_index_at_589_nm_by_polarisation": {"across c": 3.87, "along c": 3.02}, "birefringence_at_long_wavelengths": 0.395, "birefringence_at_589_nm": 0.849, "abbe_number": null, "onset_of_direct_absorption_at_1_per_μm_eV": 0.93, "onset_above_band_gap_eV": 0.19, "onset_of_direct_absorption_at_10_per_μm_eV": 1.67, "direct_absorption_at_589_nm_per_μm": 18, "efficiency_of_an_ideal_solar_cell_0.5_μm_thick_by_direct_absorption_percent": 21.9}, "structure": {"cell": {"a": 4.341, "c": 20.375}, "sites": [["Cs", "3a", 0, 0, 0], ["Pb", "3a", 0, 0, 0.4832], ["As", "3a", 0, 0, 0.2148]], "relaxed_in": "r²SCAN+rVV10", "starting_structure": "a calculated one from the Alexandria database"}, "ground_state": {"method": "r²SCAN+rVV10", "program": "dft", "energy_above_hull_meV_per_atom": 17, "magnetic_order": "none"}, "notes_on_the_results": {"notes": ["Spin–orbit coupling takes much of HSE06's least direct gap, so this spectrum, which lacks it, may be far from the real one.", "Every transition is moved up by 0.11 eV, which makes the least direct gap 0.93 eV, as in HSE06. The band gap in HSE06 is 0.75 eV, and without phonons nothing is absorbed between the two.", "The transition across r²SCAN+rVV10's least direct gap, at a point near k = (0.03, 0.03, 1.5), is allowed: its Kane energy 2|p|²/m is 2.03 eV, as a mean over polarisations (1.8 across c and 2.5 along c).", "Up to 8 eV, the mean ε₂, smoothed by 0.1 eV, has a peak of 17 at 3.3 eV.", "Light of 589 nm lies above the direct gap, so the index there is the real part of a complex one, which we haven't tested and which can change fast with the wavelength. The mean index doesn't rise from 656 nm to 486, where it is 3.61 and 3.53, so it has no Abbe number.", "Sunlight (AM1.5G) offers 58.0 mA/cm² above the band gap of 0.75 eV, of which a film 500 nm thick on a mirror, with no reflection at its front, absorbs 51.3 by direct transitions. With only the radiative loss of a perfect absorber with that gap, a film's efficiency would be 21.9%.", "Spin–orbit coupling, which is left out, narrows the least direct gap by 0.40 eV, and may move the onsets by as much. A solar cell's efficiency could be far from this one.", "Spin–orbit coupling may invert these bands, which would make this spectrum's edge false.", "The remaining notes are on the crystal's structure and ground state.", "The crystal lies 17 meV per atom above another structure of this formula, one built by analogy with a form of CsPbSb, in space group C2/m."]}, "run_times": {"this_property": ["HSE06 single point with band energies (3 atoms, 196 k-points, bands at 3 k-points): 24 s on 16 vCPUs (Intel Xeon).", "r²SCAN+rVV10 single point with independent-particle optics (3 atoms, 320 k-points, 39 bands, k·p interpolation between the k-points): 18 s on 4 vCPUs (Intel Xeon).", "r²SCAN+rVV10 single point with independent-particle optics (3 atoms, 320 k-points, 1 k-point for the optics, 6 empty bands): 12 s on 4 vCPUs (Intel Xeon).", "Together these used 8.4 vCPU-minutes."]}}